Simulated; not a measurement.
{"formula": "Ba4Fe3S6F4", "space_group": "Pnma", "property": "effective masses", "method": {"name": "r²SCAN without spin–orbit coupling or phonons, as the bare bands' conductivity masses, averaged over each edge's carriers at 300 K", "program": "The DFT code and BoltzTraP2 26.3.1"}, "notes": ["A carrier's mass is the harmonic mean over directions.", "The distance to the next band is the least at one k-point, among the states within 0.1 eV of the edge.", "The moments are held in their order, which a real crystal may have lost at 300 K. Another order, even of nearly the same energy, can halve or double a heavy mass.", "Values are capped at 50 mₑ. A heavier mass is only rough, and the interpolation's noise can make it far too light.", "The remaining notes are on the crystal's structure and ground state.", "r²SCAN can choose the wrong magnetic order, or give one to a crystal that really has none."], "caution": "Some of these results are doubtful; see the notes after them.", "structure": {"cell": {"a": 12.307, "b": 19.195, "c": 6.117}, "sites": [["Ba", "8d", 0.0017, 0.0796, 0.2485], ["Ba", "8d", 0.2487, 0.0781, 0.7421], ["Fe", "4c", 0.0594, 0.25, 0.8942], ["Fe", "4c", 0.2039, 0.25, 0.3659], ["Fe", "4c", 0.4082, 0.25, 0.9116], ["S", "4c", 0.0204, 0.25, 0.2604], ["S", "4c", 0.2362, 0.25, 0.7465], ["S", "8d", 0.0109, 0.651, 0.2547], ["S", "8d", 0.2393, 0.648, 0.7388], ["F", "8d", 0.1236, -0.0009, 0.4959], ["F", "8d", 0.1237, 0.0009, 0.9953]], "relaxed_in": "r²SCAN", "starting_structure": "a measured one from the Crystallography Open Database"}, "values": {"electron_mass_mₑ": 39, "electron_masses_by_direction_mₑ": {"along a": 18, "along c": "over 50", "along b": "over 50"}, "electron_density_of_states_mass_mₑ": 14, "effective_density_of_conduction_states_at_300_K_per_cm3": 1.3e+21, "distance_to_the_next_conduction_band_of_its_spin_eV": 0.0, "hole_mass_mₑ": 4.3, "hole_masses_by_direction_mₑ": {"along a": 1.4, "along c": "over 50", "along b": "over 50"}, "hole_density_of_states_mass_mₑ": 6.1, "effective_density_of_valence_states_at_300_K_per_cm3": 3.8e+20, "distance_to_the_next_valence_band_of_its_spin_eV": 0.0}, "ground_state": {"method": "r²SCAN", "program": "dft", "energy_above_hull_meV_per_atom": 1, "magnetic_order": "antiferromagnetic"}, "notes_on_the_results": {"notes": ["Electrons: 17.5 mₑ along a, 52 along c and 1300 along b, with a harmonic mean of 38.9. Their density-of-states mass, with all bands and valleys, is 13.6 mₑ. Two bands of one spin meet at the edge, to within 5 meV.", "Holes: 1.45 mₑ along a, 160 along c and 800 along b, with a harmonic mean of 4.30. Their density-of-states mass, with all bands and valleys, is 6.14 mₑ. At the edge's own wavevector, the next band of its spin lies 0.01 eV lower. Among the states within 0.1 eV of the edge, that vertical distance falls to zero.", "The gap of these bands, 0.99 eV, is well under HSE06's, 2.13, but HSE06 can overstate the gaps of such compounds, so either may be the nearer.", "The magnetic cell is twice as large as the crystal's primitive cell. That folds the bands, so the next band can be the same one, brought from another wavevector.", "The remaining notes are on the crystal's structure and ground state.", "The crystal's relaxation moved far from the starting structure.", "An atom of Fe has a shortest bond of 2.35 Å, against 2.51 in the starting structure.", "Without a U, the gap in r²SCAN of a compound with moments on an open d shell can be several times too narrow."], "on_the_method": {"known_error": "We have no test on magnets or on bands as narrow as its electrons' and holes', whose masses depend strongly on the functional, and whose real carriers often hop as small polarons."}}, "run_times": {"this_property": ["r²SCAN single point with band energies, 13 runs (136 atoms, 15 k-points, spin-polarised): from 85 s (bands at 1 k-point) to 32 min (bands at 80 k-points) on 16 vCPUs, summing to 2.9 h.", "BoltzTraP2, band interpolation and Boltzmann transport (136 atoms, 64 bands, 143 irreducible k-points): 5 s on 4 vCPUs (Intel Xeon).", "Together these used 46 vCPU-hours."]}}